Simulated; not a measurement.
{"formula": "Rb2PtI2Br4", "space_group": "I4/mmm", "property": "effective masses", "method": {"name": "r²SCAN+rVV10 without spin–orbit coupling or phonons, as the bare bands' conductivity masses, averaged over each edge's carriers at 300 K", "program": "The DFT code and BoltzTraP2 26.3.1", "known_error": "In our tests against HSE06 with spin–orbit coupling, r²SCAN's mean masses were 8% off for the electrons of 12 semiconductors and 13% off for the holes of nine, which were mostly too light."}, "notes": ["A carrier's mass is the harmonic mean over directions.", "The distance to the next band is the least at one k-point, among the states within 0.1 eV of the edge.", "Spin–orbit coupling on its heavy atoms can change the masses markedly.", "Spin–orbit coupling splits a degenerate valence top, and can make the holes' density-of-states mass lighter.", "Coordinates of k are in the reciprocal axes of the conventional cell.", "The remaining notes are on the crystal's structure and ground state.", "With spin–orbit coupling a gap in r²SCAN+rVV10 is usually too narrow, so it needn't be nearer the real one than the gap without."], "caution": "The crystal's structure or ground state is in some doubt; see the notes after the results.", "structure": {"cell": {"a": 7.596, "c": 10.505}, "sites": [["Rb", "4d", 0, 0.5, 0.25], ["Pt", "2a", 0, 0, 0], ["I", "4e", 0, 0, 0.2546], ["Br", "8h", 0.2317, 0.2317, 0]], "relaxed_in": "r²SCAN+rVV10", "starting_structure": "a calculated one from the Alexandria database"}, "values": {"electron_mass_mₑ": 0.42, "electron_masses_by_direction_mₑ": {"in the ab plane": 0.52, "along c": 0.3}, "electron_density_of_states_mass_mₑ": 0.48, "effective_density_of_conduction_states_at_300_K_per_cm3": 8.3e+18, "conduction_bottom_at": "zone-boundary point k = (0, 0, 1)", "distance_to_the_next_conduction_band_eV": 1.04, "hole_mass_mₑ": 1.0, "hole_masses_by_direction_mₑ": {"in the ab plane": 1.5, "along c": 0.64}, "hole_density_of_states_mass_mₑ": 3.0, "effective_density_of_valence_states_at_300_K_per_cm3": 1.3e+20, "valence_top_at": "Γ", "distance_to_the_next_valence_band_eV": 0.0}, "ground_state": {"method": "r²SCAN+rVV10", "program": "dft", "energy_above_hull_meV_per_atom": 9, "magnetic_order": "none"}, "notes_on_the_results": {"notes": ["Two bands meet at the valence top, to within 5 meV.", "The remaining notes are on the crystal's structure and ground state.", "In our tests on compounds of Rh, Ir, Pd, Pt or Au with oxygen or a halogen, so narrow a gap in r²SCAN+rVV10 was typically 45 to 65% narrower than HSE06's, which may itself be too wide."]}, "run_times": {"this_property": ["r²SCAN+rVV10 single point with band energies (9 atoms, 75 k-points, bands at 27 k-points): 14 s on 4 vCPUs (Intel Xeon).", "r²SCAN+rVV10 single point with band energies, 5 runs (9 atoms, 75 k-points): from 7 s (bands at 98 k-points) to 25 s (bands at 246 k-points) on 16 vCPUs (Intel Xeon), summing to 74 s.", "BoltzTraP2, band interpolation and Boltzmann transport (9 atoms, 4 bands, 494 irreducible k-points): 12 s on 4 vCPUs (AMD EPYC).", "Together these used 21 vCPU-minutes."]}}